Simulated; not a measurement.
{"formula": "C10H11BrN4", "space_group": "P-1", "property": "spin–orbit splittings at the band edges", "method": {"name": "r²SCAN with spin–orbit coupling", "program": "dft", "known_error": "In our tests on 11 semiconductors with no atom heavier than tellurium, r²SCAN's split-off energies were typically 5% under the measured ones (in Carrier and Wei, arXiv:cond-mat/0403409), while its gaps are usually too narrow, and its spin splittings have had only one test against measurement (Sakano et al., arXiv:1205.3005)."}, "notes": ["The bands, and so the gap, were made self-consistent with spin–orbit coupling, with no atom moved.", "The crystal has an inversion, which with time reversal keeps every level twofold, so no band's spins are split.", "Coordinates of k are in the reciprocal axes of the conventional cell.", "The remaining notes are on the crystal's structure and ground state.", "In a crystal of molecules, the gap in r²SCAN+rVV10 was typically 35 to 45% narrower than by G₀W₀ in our tests."], "values": {"r²SCAN_gap_without_the_coupling_eV": 3.58, "r²SCAN_gap_with_the_coupling_eV": 3.58, "valence_top_at": "zone-boundary point k = (0.5, 0, 0.5)", "conduction_bottom_at": "Γ", "valence_spin_splitting_meV": 0, "valence_spin_splitting_coefficient_α_eV_Å": 0, "conduction_spin_splitting_meV": 0, "conduction_spin_splitting_coefficient_α_eV_Å": 0}, "structure": {"cell": {"a": 5.583, "b": 9.477, "c": 10.036, "alpha": 85.72, "beta": 85.36, "gamma": 84.38}, "sites": [["C", "2i", 0.0143, 0.3719, 0.3049], ["C", "2i", 0.1608, 0.0497, 0.7358], ["C", "2i", 0.1589, 0.5538, 0.7906], ["C", "2i", 0.1743, 0.9535, 0.8464], ["C", "2i", 0.2883, 0.4176, 0.7391], ["C", "2i", 0.3613, 0.2646, 0.9496], ["C", "2i", 0.3676, 0.0692, 0.6527], ["C", "2i", 0.3987, 0.8839, 0.8739], ["C", "2i", 0.419, 0.0089, 0.3146], ["C", "2i", 0.4283, 0.7887, 0.9936], ["H", "2i", -0.0085, 0.1105, 0.7162], ["H", "2i", 0.015, 0.9346, 0.9113], ["H", "2i", 0.0505, 0.5275, 0.8836], ["H", "2i", 0.1118, 0.2769, 0.2656], ["H", "2i", 0.1384, 0.4428, 0.3357], ["H", "2i", 0.1569, 0.3477, 0.7138], ["H", "2i", 0.1724, 0.2519, 0.9742], ["H", "2i", 0.2549, -0.0001, 0.3794], ["H", "2i", 0.2899, 0.6247, 0.8145], ["H", "2i", 0.3647, 0.1429, 0.5648], ["H", "2i", 0.409, 0.4393, 0.6505], ["N", "2i", 0.2392, 0.7403, 0.0724], ["N", "2i", 0.3214, 0.6614, 0.174], ["N", "2i", 0.4001, 0.0976, 0.2059], ["N", "2i", 0.4363, 0.3412, 0.8386], ["Br", "2i", 0.1573, 0.6966, 0.5253]], "relaxed_in": "r²SCAN+rVV10", "starting_structure": "a measured one from the Crystallography Open Database"}, "ground_state": {"method": "r²SCAN+rVV10", "program": "dft", "energy_above_hull_meV_per_atom": 274, "magnetic_order": "none"}, "notes_on_the_results": {"notes": ["Without the coupling, neither edge is a threefold level that lies clear of the other bands, so no split-off energy is given."]}, "run_times": {"this_property": ["r²SCAN single point, 2 runs (52 atoms): 10 s (20 k-points) and 41 s (80 k-points) on 16 vCPUs (Intel Xeon).", "r²SCAN single point with band energies, 2 runs (52 atoms, 20 k-points): 25 s (bands at 51 k-points) and 34 s (bands at 81 k-points) on 16 vCPUs (Intel Xeon).", "r²SCAN+SOC single point with band energies (52 atoms, 20 k-points, with a search for the band edges over many further k-points): 25 s on 16 vCPUs (AMD EPYC).", "Together these used 36 vCPU-minutes."]}}